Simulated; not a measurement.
{"formula": "Pd13Pt3", "space_group": "Amm2", "property": "band gap", "method": {"name": "HSE06, without phonons or spin–orbit coupling", "program": "dft", "known_error": "In our tests HSE06 closed several narrow gaps, of up to 0.3 eV, and an optical one of 0.75 eV. A zero can also be false where the real crystal has a lower symmetry."}, "notes": ["The remaining notes are on the crystal's structure and ground state.", "The magnetic orders were compared without spin–orbit coupling, which is strong on Pt, and can change which is lowest."], "caution": "The crystal's structure or ground state is in some doubt; see the notes after the results.", "values": {"band_gap_eV": 0.0}, "structure": {"cell": {"a": 7.83, "b": 7.84, "c": 7.83}, "sites": [["Pd", "2a", 0, 0, 0.0005], ["Pd", "2a", 0, 0, 0.4989], ["Pd", "2b", 0.5, 0, 0.0003], ["Pd", "4c", 0.25, 0, 0.7488], ["Pd", "4d", 0, 0.2494, 0.2496], ["Pd", "4e", 0.5, 0.2496, 0.7491], ["Pd", "8f", 0.2502, 0.2498, 0.9996], ["Pt", "2b", 0.5, 0, 0.4978], ["Pt", "4c", 0.2503, 0, 0.2502]], "relaxed_in": "r²SCAN", "starting_structure": "a calculated one from the Alexandria database"}, "ground_state": {"method": "r²SCAN", "program": "dft", "energy_above_hull_meV_per_atom": 4, "band_gap_eV": 0.0, "band_gap_with_spin_orbit_eV": 0.0, "magnetic_order": "ferromagnetic"}, "notes_on_the_results": {"notes": ["Neither spin has a gap at the Fermi level in HSE06.", "The remaining notes are on the crystal's structure and ground state.", "DFT often gives a metal weak moments that the real one lacks, so this one's may not be real."]}, "run_times": {"this_property": ["HSE06 single point with band energies (16 atoms, 64 k-points, bands at 9 k-points, spin-polarised): 3.0 min on 16 vCPUs (AMD EPYC).", "HSE06 single point (16 atoms, 64 k-points, spin-polarised): 98 s on 16 vCPUs (AMD EPYC).", "Together these used 73 vCPU-minutes."]}}